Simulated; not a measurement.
{"formula": "MgNi2AsO6", "space_group": "P1", "property": "magnetic ground state among collinear orders", "method": {"name": "r²SCAN+U (U = 2.4 eV on Ni)", "program": "dft", "known_error": "On oxides and halides with a U in our tests, it told rightly whether a magnet has a net moment or is an antiferromagnet in 158 of 184, missed measured ordered moments by 0.3 μB on average, and gave an order to 10 of 11 that really have none. Its competing phases and elements may have used one too. Put on one zero, their energies agreed within 0.13 meV per atom in nine of ten, but about one magnetic run in fifty ended in another state."}, "notes": ["The moments are spins alone, and a site's is that within a sphere whose radius is about 0.4 of its atom's shortest bond.", "A label such as Ni1 counts that element's sites, in the structure's order.", "In our tests on oxides of divalent Mn or Ni, the gap in r²SCAN with a U was mostly too narrow, by up to 1.8 eV."], "caution": "Some of these results are doubtful; see the notes after them.", "values": {"magnetic_order": "antiferromagnetic", "kind_of_order_is_decided_in_this_method": true, "net_moment_μB_per_formula_unit": 0.0, "site_moments_μB": {"Ni1": [1.64, -1.64], "Ni2": [1.06, -1.06], "O2": [0.03, -0.03], "O3": [0.05, -0.05]}, "list_of_orders": [{"order": "the ground state's order (spins opposed in none of the Ni1–Ni2 pairs at 3.50 Å, none at 3.52 Å, all at 3.60 Å, none at 3.71 Å and all at 3.82 Å)", "energy_meV_per_magnetic_atom": -8.2}, {"order": "spins opposed in all of the Ni1–Ni2 pairs at 3.50 Å, all at 3.52 Å, none at 3.60 Å, none at 3.71 Å and all at 3.82 Å", "energy_meV_per_magnetic_atom": -2.7}, {"order": "parallel spins", "energy_meV_per_magnetic_atom": 0}, {"order": "spins opposed in none of the Ni1–Ni2 pairs at 3.50 Å, all at 3.52 Å, none at 3.60 Å, half at 3.71 Å and all at 3.82 Å", "energy_meV_per_magnetic_atom": 0.9}]}, "structure": {"cell": {"a": 4.877, "b": 4.923, "c": 5.313, "alpha": 62.86, "beta": 89.86, "gamma": 61.36}, "sites": [["Mg", "1a", 0, 0, 0], ["Ni", "1a", 0.2855, 0.4315, 0.8617], ["Ni", "1a", 0.7953, 0.4058, 0.3982], ["As", "1a", 0.4813, 0.0283, 0.4575], ["O", "1a", 0.0995, 0.4917, 0.203], ["O", "1a", 0.2298, 0.9185, 0.6738], ["O", "1a", 0.4013, 0.9211, 0.191], ["O", "1a", 0.5911, 0.1984, 0.6601], ["O", "1a", 0.6886, 0.2201, 0.1991], ["O", "1a", 0.8517, 0.5664, 0.6527]], "relaxed_in": "r²SCAN+U (U = 2.4 eV on Ni)", "starting_structure": "a calculated one from the Alexandria database"}, "ground_state": {"method": "r²SCAN+U", "program": "dft", "energy_above_hull_meV_per_atom": 47}, "notes_on_the_results": {"notes": ["By their coarse meshes of k-points, the list's energies can be several meV off.", "Spins are parallel out to 3.52 Å, and opposed in all of the Ni1–Ni2 pairs at 3.61 Å and in none at 3.71 Å. The spins form alternating (010) layers, 3.7 Å apart.", "This is the lowest state found from 17 collinear starts. The list's distances and energies, per Ni, are from rougher runs with fewer k-points, on the structure relaxed from parallel spins. With the two compared states relaxed and with the full k-points, this state lies 8.9 meV per Ni below parallel spins. The list leaves out further states, from +0.9 up.", "The electrons with a U may settle in several states, and this is the lowest that a search found in this cell."]}}